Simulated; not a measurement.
{"formula": "Ta2VRu3", "space_group": "Pmma", "property": "Mössbauer parameters", "of": {"nucleus": "99Ru"}, "method": {"name": "r²SCAN", "program": "dft", "known_error": "In our tests its isomer shifts missed 11 measured ones by 0.06 mm/s on average, of a range of 1.9."}, "notes": ["The parameters are for atoms at rest. Velocities are for the γ ray of 89.4 keV. The coupling is eQVzz, for the excited level's tabulated quadrupole moment Q of +231 mb (Stone, IAEA, INDC(NDS)-0833, 2021). A site's number counts its element's sites in the structure's order.", "The hyperfine field rests on the calculated magnetic order, leaves out its orbital and dipolar parts, which can be as large, and isn't given as a value. In our tests on two oxides, with parallel spins, it was 0.9 and 2.9 times the measured one.", "The isomer shift is against Ru metal, from the density at the nucleus by a straight line that is fitted to the measured shifts of 11 sites. Four of those are complex ions, which we calculated in salts of our own choice. We haven't compared this nucleus's calculated couplings with measured ones.", "Spin–orbit coupling is left out, which can move the gradients at and beside Ta. In our tests it moved some heavy elements' by next to nothing, and Bi's in Bi₂Se₃ by over half."], "caution": "Some of these results are doubtful; see the notes after them.", "structure": {"cell": {"a": 13.422, "b": 2.988, "c": 4.48}, "sites": [["Ta", "4i", 0.0798, 0, 0.2024], ["V", "2e", 0.25, 0, 0.694], ["Ru", "2f", 0.25, 0.5, 0.1817], ["Ru", "4j", 0.0977, 0.5, 0.6886]], "relaxed_in": "r²SCAN", "starting_structure": "a calculated one from the Open Quantum Materials Database"}, "values": {"sites": {"Ru1": {"isomer_shift_mm_per_s": -0.02, "quadrupole_coupling_mm_per_s": 0.19, "Vzz_1e21_V_per_m2": 2.51, "asymmetry": 0.14, "Vzz_axis": "along c", "contact_hyperfine_field_T": null}, "Ru2": {"isomer_shift_mm_per_s": 0.05, "quadrupole_coupling_mm_per_s": -0.49, "Vzz_1e21_V_per_m2": -6.32, "asymmetry": 0.29, "Vzz_axis": "at 64° to its shortest bond (to V)", "contact_hyperfine_field_T": null}}, "mean_isomer_shift_mm_per_s": 0.03}, "ground_state": {"method": "r²SCAN", "program": "dft", "energy_above_hull_meV_per_atom": 63, "magnetic_order": "ferromagnetic", "kind_of_order_is_decided_in_this_method": false}, "notes_on_the_results": {"notes": ["The run for the nuclei lost most of the crystal's weak moments, so its values aren't those of the magnetic state.", "At Ru1 the calculation gives a contact hyperfine field of −0.1 T, counted as positive along the crystal's net spin moment.", "At Ru2 the calculation gives a contact hyperfine field of zero.", "By Löwdin's projections, Ru1's d orbitals hold 7.32 electrons, and dxy + dx²−y² − (dxz + dyz)/2 − dz² is +0.07, with z along the axis of Vzz; Ru2's d orbitals hold 7.33 electrons, and dxy + dx²−y² − (dxz + dyz)/2 − dz² is −0.09, with z along the axis of Vzz. These counts move charge from anions to cations, so they compare only between sites with like neighbours, and to about 0.03 electron. A positive imbalance makes Vzz more positive, but uneven p orbitals, which aren't counted, often outweigh it.", "The remaining notes are on the crystal's structure and ground state.", "The magnetic order is undecided, since the lowest states are too close to rank with confidence. DFT often gives a metal weak moments that the real one lacks, so this one's may not be real."]}, "run_times": {"this_property": ["r²SCAN single point with electric field gradients, 2 runs (12 atoms, spin-polarised): 61 s (486 k-points) and 2.7 min (1,008 k-points) on 16 vCPUs (AMD EPYC).", "r²SCAN single point (12 atoms, 486 k-points, spin-polarised): 77 s on 16 vCPUs (AMD EPYC).", "Together these used 79 vCPU-minutes."]}}